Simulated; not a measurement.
{"formula": "InGaO3", "space_group": "R-3", "property": "point defect", "of": {"defect": "interstitial Ga"}, "method": {"name": "HSE06 supercell at one k-point, with the atoms held where r²SCAN left them after a search in PBEsol, and corrected for its size", "program": "VASP 6.6.1, with our DFT code for the band gap and the permittivities, and pydefect 0.10.1 for the correction", "known_error": "This sort of defect wasn't checked systematically, but donors' levels deeper than 0.1 eV were 0.3 eV from measured ones on average, and anion vacancies' 0.5 eV."}, "notes": ["Charges from +3 to +1 were calculated, in a supercell of 80 atoms whose images lie 10.5 Å apart. There, at one mean-value k-point, away from Γ, VASP relaxed six defect structures with PBEsol, and then, with r²SCAN, the best at each charge that the defect held. A relaxation stops, often at its first step in the second functional, once it is predicted to gain under 4 meV more in the first or 8 meV in the second, and that gain is counted. One that runs out of steps may have up to 50 meV left. The size correction (after Kumagai and Oba) uses a static permittivity of 12.1 to 16.2 by axis.", "Only its likeliest places were calculated, so a lower one may have been missed. Only the nearest neighbours are listed, so longer bonds may be left out.", "The remaining notes are on the crystal's structure and ground state.", "The gap of an oxide of Zn, Cd, In or tetravalent Sn in r²SCAN is often half the real one."], "caution": "Some of these results are doubtful; see the notes after them.", "values": {"host_band_gap_eV": 3.42, "stable_charges": [3, 2, 1, 0], "further_charges_may_be_stable": true, "transition_levels": [{"charges": "+3/+2", "above_valence_band_eV": 3.27, "below_conduction_band_eV": 0.15, "kind": "shallow donor"}, {"charges": "+2/+1", "above_valence_band_eV": 3.35, "below_conduction_band_eV": 0.07, "kind": "shallow donor"}, {"charges": "+1/0", "above_valence_band_eV": 3.4, "below_conduction_band_eV": 0.02, "kind": "shallow donor"}]}, "structure": {"cell": {"a": 5.226, "c": 14.113}, "sites": [["In", "6c", 0, 0, 0.1382], ["Ga", "6c", 0, 0, 0.3504], ["O", "18f", 0.0223, 0.3797, 0.9216]], "relaxed_in": "r²SCAN", "starting_structure": "a calculated one from the Alexandria database"}, "ground_state": {"method": "r²SCAN", "program": "our DFT code", "energy_above_hull_meV_per_atom": 44, "magnetic_order": "none"}, "notes_on_the_results": {"notes": ["VASP then ran HSE06 on two of the defect's structures and on the perfect cell, with the atoms held. Those are the states that were stable in r²SCAN or might become so, and the hybrid hasn't tested any other charge. The valence-band top is the perfect cell's highest level, moved by r²SCAN's step from its k-point to the true top, and the gap of 3.4 eV is HSE06's by our DFT code.", "As the Fermi level rises through the gap, the defect's charge goes from +3 to +2, then +1, then 0. (+3/+2) is shallow: no deeper state of its electron was found, and a hydrogen-like model with a calculated band mass of 0.22 free-electron masses binds it by roughly 0.15 eV. (+2/+1) is shallow: no deeper state of its electron was found, and a hydrogen-like model with a calculated band mass of 0.22 free-electron masses binds it by roughly 0.068 eV. (+1/0) is shallow: no supercell had that charge, and a hydrogen-like model with a calculated band mass of 0.22 free-electron masses binds it by roughly 0.017 eV. No negative state was found to be stable in the gap.", "Counting from the valence-band top, the study from r²SCAN's energies, in the same gap, has (+3/+2) shallow, about 0.15 eV from the conduction-band bottom by a hydrogen-like model; (+2/+1) shallow, about 0.068 eV from the conduction-band bottom by a hydrogen-like model; (+1/0) shallow, about 0.017 eV from the conduction-band bottom by a hydrogen-like model.", "At a charge of +3, it has 6 O at 1.99 Å.", "In HSE06 some of the charge is in a band at a charge of +2, so that state is left out.", "No run was made at a charge of 0, so a deeper state there isn't ruled out. No run was made at a negative charge, since the search stops where PBEsol shows no level of the defect's own for more electrons, so such a state isn't ruled out.", "These further numbers aren't settled. A state at a charge of +2 isn't counted, since some of the charge is in a band. If it is counted, then by HSE06's own states, at +3 and +2, (+3/+2) lies 0.38 eV inside the conduction band. The energy of so spread an electron depends on the cell. At its one k-point, the perfect crystal's lowest empty level lies 1.06 eV above the conduction-band bottom, and the electron gains up to 0.15 eV by exchange with itself.", "A shallow level's depth isn't the hybrid's own, since the model takes its mass and permittivity from the study in r²SCAN. HSE06 often makes so wide a gap too narrow, by a few tenths of an eV or, in the widest, by over 2 eV, so levels may lie further from one edge or both than is given, and one just inside the true gap may be missed.", "The remaining notes are on the crystal's structure and ground state.", "The crystal lies 44 meV per atom above another structure of this formula, a measured one (COD 4031807) in space group P6_3/mmc."]}, "run_times": {"this_property": ["Our DFT code, r²SCAN single point (10 atoms, 98 k-points): 7 s on 4 vCPUs (AMD EPYC).", "Our DFT code, HSE06 single point with band energies (10 atoms, 98 k-points, bands at 3 k-points): 50 s on 16 vCPUs (AMD EPYC).", "Our DFT code, r²SCAN single point with band energies (10 atoms, 196 k-points, bands at 4 k-points): 9 s on 4 vCPUs (AMD EPYC).", "Our DFT code, r²SCAN DFPT Γ-point phonons, permittivity and Born charges with their ground state (10 atoms, 5×5×5 k-mesh, further k-points of its own for the field's response): 31 s on 16 vCPUs (AMD EPYC).", "pydefect, finite-size charge corrections, 9 runs: 2 to 3 s each on 4 vCPUs (AMD EPYC), summing to 20 s.", "Its runs, timed or not, include those on the perfect crystal, and the semilocal search for the defect's structures."]}}